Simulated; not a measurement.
{"formula": "YScAg2", "space_group": "Fm-3m", "property": "Bader charges", "method": {"name": "r²SCAN, with Bader's analysis of the density", "program": "our DFT code", "known_error": "In our tests on over 100 crystals, our DFT code's and VASP's mean charges of an element differed by 0.01 e in the median, and by about 0.3 e at most, in perchlorates, where our DFT code's match a calculation with all the electrons."}, "notes": ["A Bader charge is not an oxidation state: in a salt it's usually smaller, and in an alloy it also counts how the atoms share the space.", "Our own script averages the atoms' charges, and gives any maximum of the density on a bond between two like atoms of a non-metal or metalloid to those atoms.", "Electrons between the atoms, as in an electride, count as an atom's unless the density has a maximum there."], "caution": "The crystal's structure or ground state is in some doubt; see the notes after the results.", "values": {"mean_charges_e": {"Y": 1.63, "Sc": 1.49, "Ag": -1.56}, "mean_basin_volumes_Å3": {"Y": 16.2, "Sc": 13.2, "Ag": 29.2}}, "structure": {"cell": {"a": 7.053}, "sites": [["Y", "4a", 0, 0, 0], ["Sc", "4b", 0.5, 0.5, 0.5], ["Ag", "8c", 0.25, 0.25, 0.25]], "relaxed_in": "r²SCAN", "starting_structure": "a calculated one from the Alexandria database"}, "ground_state": {"method": "r²SCAN", "program": "our DFT code", "energy_above_hull_meV_per_atom": 18, "magnetic_order": "none"}, "notes_on_the_results": {"notes": ["The remaining notes are on the crystal's structure and ground state.", "Another structure of this formula, one from Alexandria in space group P4/mmm, lies 10 meV per atom below the crystal."]}, "run_times": {"this_property": ["Our DFT code, r²SCAN single point with Bader charges (4 atoms, 13×13×13 k-mesh): 14 s on 4 vCPUs (Intel Xeon)."]}}